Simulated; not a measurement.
{"material": "P2₁/c ZrO₂(110) on P6₃/mmc Ti(10-10), which rearranged", "what": "A dielectric film's permittivity, and the inverse capacitance of its ideal interface, calculated in r²SCAN+rVV10", "check_against_measurements": "The interface capacitance from this method failed its check against measurements, so it is only an ideal, abrupt interface's and shouldn't be taken for a real device's. On six measured capacitors it did worse than guessing, being about 60 m²/F too low for two of amorphous Al₂O₃, for which sapphire stood in, and from 7 too low to 9 too high for the others. The permittivities were far better than guessing, but also missed the bars that were set beforehand: the static one through a few crystals with soft modes, and the electronic one narrowly.", "cell": {"method": "Both lattices are from r²SCAN+rVV10 in VASP, and the electrode is strained to fit the film. This is the pair's smallest fit, whose faces needn't be those that would grow. The learned potential PET-MAD, with D3's dispersion, relaxed 32 placings and chose the endings and how the two lie. r²SCAN+rVV10 in our DFT code then relaxed the stack to 0.01 eV/Å, within any symmetry that it nearly had, and with the electrode's last 3 Å held where that potential left it. The DFT runs have no spin. It wasn't searched for unstable modes, and nothing tests whether the two would react.", "film": {"bulk_lattice_lengths_A": [5.141, 5.22, 5.318], "atoms": 72, "thickness_between_outer_atoms_A": 20.8, "plane_at_the_interface_before_relaxing": "2 Zr and 3 O"}, "electrode": {"bulk_lattice_lengths_A": [2.93, 2.93, 4.638], "atoms": 24, "thickness_between_outer_atoms_A": 9.1, "plane_at_the_interface_before_relaxing": "3 Ti", "strain_in_the_plane": "−1.9% and −3.2%"}, "shortest_distance_across": "2.05 Å, from the electrode's Ti to the film's O"}, "warnings": ["Some of these results are doubtful; see the notes after them."], "definitions": "The permittivity is along the film's normal. For a film of thickness t, 1/C per area is t/(ε ε₀) plus this one interface's inverse capacitance, and a capacitor's other interface adds its own. t counts from where the film would begin if all its atoms had the density of its middle, and each Å by which that plane is moved into the film adds 11.29/ε m²/F. A negative value only means that the film acts thinner than t. The added oxide thickness is the same quantity in Å of SiO₂. The electrode's imperfect screening is included. A small part of that, the Fermi level's rise within its bands, was worked out from its levels outside the program. Here t counts from 0.69 Å above the electrode's highest atom. Our DFT code's own output counts t from the input's dielectric_boundary, midway between the two sides, and lacks that small part, so it prints another value.", "with_relaxed_ions": {"method": "r²SCAN+rVV10, on 5×4 k-points with 0.15 eV of Gaussian smearing. A charged sheet over the film draws in 3×10¹² electrons per cm², and the values come from a straight line through the potential's change in the film. The ions relax in its field, at 0 K, with the film free along its normal and in shear but clamped in its plane. Constant forces cancel those that the first relaxation left.", "program": "Our DFT code (PAW, 500 eV)", "known_error": "The permittivity was a median of 4% from measurements at room temperature, on 39 crystals, but four of the five measured above 30 came out 18 to 110% too high. The inverse capacitance failed its check, and in trials on about 40 stacks a thicker film, a tighter relaxation or an electrode's finer k-mesh moved it by up to 0.8 m²/F, but for one that then fell into another structure.", "warnings": ["Some of these results are doubtful; see the notes after them."], "errors_from_the_lines_bend_and_any_leak_alone": {"permittivity": 0.5, "inverse_capacitance_m2_per_F": 0.1}, "static_permittivity": 21.4, "inverse_interface_capacitance_m2_per_F": -0.7, "added_oxide_thickness_A": -0.2, "notes_on_the_results": {"warnings": ["The gate stack's results may be inaccurate because the permittivity varies by 2.5% near the middle of the film. Use a thicker film of one material."]}}, "with_frozen_ions": {"method": "r²SCAN+rVV10, on 5×4 k-points with 0.15 eV of Gaussian smearing. A charged sheet over the film draws in 3×10¹² electrons per cm², and the values come from a straight line through the potential's change in the film. The ions are frozen.", "program": "Our DFT code (PAW, 500 eV)", "known_error": "The permittivity was 5% too high on average, against 36 measured crystals. This inverse capacitance wasn't compared with measurements. A k-mesh twice as fine moved it by up to 0.3 m²/F on ten electrodes. VASP repeated it within 0.5 on five of the six stacks that had a value in both codes.", "errors_from_the_lines_bend_and_any_leak_alone": {"permittivity": 0.04, "inverse_capacitance_m2_per_F": 0.2}, "electronic_permittivity": 5.01, "inverse_interface_capacitance_m2_per_F": -1.7, "added_oxide_thickness_A": -0.6}, "bulk_crystal": {"method": "The dielectric response of the film's bulk crystal in r²SCAN+rVV10, along the film's normal, at 0 K and in a fixed cell", "program": "our DFT code", "known_error": "Against measurements, the electronic value was 5% too high on average (41 crystals). The static one was a median of 5% off (43), but up to 60% too high where a mode is soft, and over three times too high in rutile.", "pressure_at_this_lattice_GPa": -0.6, "static_permittivity": 21.6, "electronic_permittivity": 5.01}, "structure": {"about": "As relaxed above. The first 72 atoms are the film's.", "cell_in_the_plane_A": [[5.318, 0.0], [-0.831, 7.28]], "symbols": "O O O Zr Zr O O Zr Zr O O O O O O Zr Zr O O Zr Zr O O O O O O Zr Zr O O Zr Zr O O O O O O Zr Zr O O Zr Zr O O O O O O Zr Zr O O Zr Zr O O O O O O Zr Zr O O Zr Zr O O O Ti Ti Ti Ti Ti Ti Ti Ti Ti Ti Ti Ti Ti Ti Ti Ti Ti Ti Ti Ti Ti Ti Ti Ti", "positions_A": "3.02 0.45 36.82; 0.49 0.53 36.77; 3.29 3.46 36.67; 0.85 6.12 36.45; 1.77 2.19 36.33; 0.69 4.03 36.50; 4.53 5.82 35.29; 4.35 0.35 35.21; 4.35 3.77 35.05; 1.89 6.21 34.82; 0.31 2.09 34.74; 2.95 1.99 34.62; 3.16 4.19 33.27; 0.51 4.28 33.19; 3.49 7.21 33.11; 1.70 2.51 32.95; 1.79 5.94 32.76; 1.67 0.47 32.57; 5.29 2.23 31.76; 4.40 4.05 31.50; 5.26 0.22 31.32; 2.63 2.84 31.18; 0.35 5.73 31.06; 3.01 5.77 31.03; 3.98 0.67 29.64; 1.33 0.74 29.58; 4.39 3.61 29.47; 1.72 6.24 29.35; 2.62 2.41 29.16; 1.73 4.23 28.86; -0.04 5.97 28.15; 5.22 0.52 27.86; -0.04 3.97 27.66; 2.61 6.60 27.55; 1.19 2.19 27.44; 3.85 2.24 27.39; 3.99 4.42 25.99; 1.34 4.48 25.94; 5.23 0.07 25.84; 2.57 2.70 25.72; 2.62 6.15 25.54; 2.57 0.70 25.22; 0.79 2.43 24.53; -0.09 4.25 24.19; 0.78 0.44 24.04; 3.45 3.06 23.91; 1.18 5.94 23.81; 3.84 5.99 23.75; 4.81 0.90 22.38; 2.15 0.95 22.30; -0.08 3.80 22.18; 2.54 6.43 22.11; 3.46 2.63 21.89; 2.53 4.43 21.64; 0.75 6.16 20.91; 0.74 0.74 20.63; 0.82 4.18 20.31; 3.42 6.84 20.30; 2.06 2.37 20.12; 4.70 2.49 20.08; 4.86 4.55 18.50; 2.31 4.66 18.91; 0.80 0.22 18.65; 3.38 2.96 18.43; 3.54 6.32 18.33; 3.56 0.97 17.92; 1.65 2.65 17.08; 0.52 4.53 16.46; 1.82 0.49 16.93; 3.94 3.52 16.02; 2.10 5.97 16.79; 4.67 6.39 16.36; 3.66 1.25 6.00; 1.01 1.24 7.00; 4.42 2.47 8.50; 1.77 2.46 9.54; 3.70 1.21 11.08; 0.93 1.44 12.13; 4.79 2.72 14.27; 2.18 2.78 15.06; -0.16 3.68 6.00; 2.50 3.67 7.00; 0.60 4.90 8.50; 3.21 4.89 9.64; -0.03 3.79 11.04; 2.84 3.47 12.41; 0.80 4.88 13.49; 3.10 5.34 15.11; 1.34 6.11 6.00; 4.00 6.10 7.00; 2.93 0.05 8.50; 0.27 0.01 9.54; 1.31 6.20 11.20; 3.93 6.02 12.20; 3.01 0.47 13.63; -0.45 7.23 14.46"}, "notes_on_the_results": {"warnings": ["The electrode's bonds have changed by 0.16 Å rms since it was joined, so it may no longer have the named structure."]}, "run_times": ["structure search with the learned potential PET-MAD and D3 (96 atoms): 258 s on 16 vCPUs (AMD EPYC).", "r²SCAN+rVV10 relaxation of the stack in our DFT code (96 atoms): 503 s on 16 vCPUs (AMD EPYC).", "r²SCAN+rVV10 gating of the stack with frozen ions in our DFT code (96 atoms): 498 s on 16 vCPUs (AMD EPYC).", "r²SCAN+rVV10 gating of the stack with relaxed ions in our DFT code (96 atoms): 1,619 s on 32 vCPUs (AMD EPYC).", "r²SCAN+rVV10 dielectric response of the bulk crystal in our DFT code (12 atoms): 55 s on 16 vCPUs (AMD EPYC)."]}